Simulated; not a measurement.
{"formula": "Zr3Al3C5", "space_group": "P6_3/mmc", "property": "surface energy and work function", "of": {"face": "(1 0 -1 0)", "termination": "2 C (out of Zr2Al2C3), with Zr2Al2C (out of Zr2Al2C3) at 0.97 Å and Zr2Al2C4 at 1.93 Å beneath it as cut"}, "method": {"name": "r²SCAN on a slab", "program": "dft", "known_error": "In our r²SCAN tests, work functions were 0.2 eV too low on average and up to 0.7 (37 faces of 16 crystals), and five elements' mean surface energies within 21% of measurement; compounds' are untested."}, "notes": ["The surface stress is rough: in our test on one face of a metal, it went from 0.8 to 1.9 N/m with the mesh and the thickness.", "The cut isn't flat, but goes round some atoms.", "The cut breaks 17.3 Zr–C (2.30 to 2.49 Å), 17.3 Zr–Zr (3.27 to 3.35 Å), 8.6 Zr–Al (2.98 Å) and 6.5 Al–C (1.93 to 2.05 Å) bonds per nm², for the two new faces together.", "The slab is bare and stoichiometric. A learned potential (PET-OMat) chose its cut and starting positions, from which r²SCAN relaxed it. A reconstruction may have been missed, and no other thickness was tried."], "values": {"surface_energy_J_per_m2": 2.94, "work_function_eV": 4.09, "tensile_surface_stress_averaged_over_directions_N_per_m": 0.2, "outer_atoms_move_out_from_slab_middle_A": {"C": -0.41}}, "structure": {"cell": {"a": 3.348, "c": 27.636}, "sites": [["Zr", "2a", 0, 0, 0], ["Zr", "4f", "1/3", "2/3", 0.5955], ["Al", "2b", 0, 0, 0.25], ["Al", "4f", "1/3", "2/3", 0.1774], ["C", "2c", "1/3", "2/3", 0.25], ["C", "4e", 0, 0, 0.1525], ["C", "4f", "1/3", "2/3", 0.0502]], "relaxed_in": "r²SCAN", "starting_structure": "a calculated one from the Materials Project", "slab": {"atoms": 88, "thickness_A": 11.6, "surface_cell": {"a": 3.35, "b": 27.64, "gamma": 90.0}}}, "ground_state": {"method": "r²SCAN", "program": "dft", "energy_above_hull_meV_per_atom": 0, "magnetic_order": "none"}, "run_times": {"this_property": ["The learned potential PET-OMat, first guess at the structure, which DFT may not use (22 atoms): 11 s on 4 vCPUs (AMD EPYC).", "The learned potential PET-OMat, screening and relaxations of candidate slabs, 4 runs: from 62 s (at most 112 atoms, 1 face) to 2.6 min (at most 200 atoms, 6 faces) on 16 vCPUs, summing to 6.9 min.", "r²SCAN relaxation in a fixed cell, 4 runs (cell with vacuum): from 43 s (22 atoms, 121 k-points, 7 steps) to 28 min (88 atoms, 22 k-points, 8 steps) on 16 vCPUs (AMD EPYC), summing to 55 min.", "r²SCAN single point, 7 runs: from 7 s (22 atoms, 867 k-points) to 6.3 min (88 atoms, 34 k-points, cell with vacuum) on 16 vCPUs, summing to 17 min.", "Together these used 21 vCPU-hours.", "These runs were for 4 cuts of its faces together."]}}